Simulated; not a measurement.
{"formula": "DyWO4Cl", "space_group": "C2/m", "property": "phonon spectrum", "method": {"name": "harmonic phonons by finite displacements in r²SCAN", "program": "Our DFT code for the forces and phonopy 4.13 for the interpolation, with our own scripts for the force constants and sums", "known_error": "In our tests of r²SCAN on insulators without moments, the highest optical frequency at Γ, without any longitudinal shift, was typically 1.3% from the measured one (91 crystals) and the entropy at 298 K 1.2% (62), with nine in ten within about 6 and 4%, but one soft polar mode was 30% too low."}, "notes": ["The force constants are from frozen waves at 6 distinct wavevectors, on a superlattice that is at least 12 Å across.", "The LO–TO splitting is from Born charges and ε∞ found by perturbation theory in our DFT code with r²SCAN.", "The optical frequencies at Γ are without the shift of the longitudinal modes.", "The sums over the modes are given whether or not the crystal survives to each temperature, and leave out anharmonicity and thermal expansion.", "The sums also lack the part of the 4f electrons that are held in the core.", "An instability between the calculated wavevectors could be missed, as could a weak one to a uniform strain.", "The Debye temperature is that of a Debye spectrum with the same mean frequency, and can lie far from the usual one, which rests on the sound waves.", "Wavevectors q are in the reciprocal axes of the conventional cell.", "Our tests of these vibrations against measurement had no crystal with a partly filled 4f shell in the core.", "The values leave out spin–orbit coupling.", "The remaining notes are on the crystal's structure and ground state.", "Dy is calculated as trivalent, with its 4f electrons held in the core, so their moment and levels are left out. Its PAW file is pslibrary's, regenerated with an added f projector that was set by agreement with VASP.", "The gap in r²SCAN is usually too narrow, but the 4f levels that are left out, above all Pr's and Tb's, can really lie inside a wide gap, and make the real one narrower still.", "The ground state's values with spin–orbit coupling are our DFT code's without it, plus the changes that VASP finds in r²SCAN, since our DFT code can't add it with our PAW files that hold 4f electrons in the core."], "caution": "Some of these results are doubtful; see the notes after them.", "structure": {"cell": {"a": 10.259, "b": 7.243, "c": 6.844, "beta": 107.53}, "sites": [["Dy", "4i", 0.2231, 0, 0.1132], ["W", "4i", 0.3631, 0, 0.733], ["O", "4i", 0.2968, 0, 0.4648], ["O", "4i", 0.4564, 0, 0.1948], ["O", "8j", 0.2005, 0.3095, 0.1552], ["Cl", "4i", 0.0095, 0, 0.7644]], "relaxed_in": "r²SCAN", "starting_structure": "a calculated one from the Materials Project"}, "values": {"has_imaginary_modes": false, "highest_frequency_cm-1": 1013, "optical_frequencies_at_gamma_cm-1": [51, 68, 78, 86, 101, 109, 112, 124, 131, 145, 148, 150, 158, 177, 188, 207, 213, 214, 226, 228, 235, 263, 277, 300, 308, 334, 337, 338, 367, 388, 388, 788, 830, 833, 843, 867, 912, 994, 1003], "highest_longitudinal_frequency_at_gamma_cm-1": 1008, "frequencies_at_zone_boundary_cm-1": {"q = (1, 0, 0)": [30, 43, 56, 57, 77, 82, 96, 97, 111, 124, 126, 136, 137, 144, 153, 158, 178, 201, 215, 218, 219, 237, 239, 242, 267, 272, 295, 306, 320, 327, 347, 368, 386, 409, 788, 833, 858, 862, 889, 936, 997, 997], "q = (0, 0, 1/2)": [34, 49, 50, 62, 73, 83, 87, 94, 103, 115, 136, 139, 144, 152, 156, 157, 177, 187, 188, 208, 216, 229, 229, 239, 280, 292, 309, 314, 317, 346, 349, 357, 389, 402, 788, 832, 833, 844, 864, 973, 1006, 1008], "q = (1, 0, 1/2)": [41, 44, 65, 77, 82, 95, 96, 102, 103, 117, 133, 139, 150, 155, 158, 168, 186, 194, 198, 205, 212, 224, 228, 236, 282, 289, 290, 309, 324, 329, 356, 367, 384, 398, 788, 824, 832, 856, 914, 934, 997, 1005], "q = (1/2, 1/2, 0)": [45, 46, 66, 70, 85, 95, 97, 111, 114, 116, 126, 129, 141, 151, 158, 160, 181, 185, 197, 204, 219, 236, 237, 245, 279, 290, 290, 305, 319, 332, 344, 367, 386, 395, 816, 838, 852, 862, 868, 950, 996, 998], "q = (1/2, 1/2, 1/2)": [56, 69, 75, 77, 84, 88, 95, 98, 123, 123, 128, 141, 147, 149, 158, 170, 184, 189, 191, 196, 207, 220, 235, 239, 286, 294, 297, 305, 327, 344, 348, 362, 385, 390, 809, 811, 843, 856, 910, 929, 996, 1009]}, "dispersion_cm-1": {"(ζ, 0, 0)": {"ζ = 0": [0, 0, 0, 51, 68, 78, 86, 101, 109, 112, 124, 131, 145, 150, 158, 168, 183, 188, 207, 214, 226, 227, 235, 248, 263, 285, 300, 308, 337, 338, 342, 367, 388, 388, 787, 833, 843, 862, 867, 966, 999, 1003], "ζ = 1/2*": [13, 38, 56, 66, 71, 78, 91, 98, 104, 119, 136, 136, 139, 141, 141, 167, 187, 190, 203, 205, 227, 230, 237, 256, 266, 278, 296, 311, 323, 338, 344, 367, 385, 400, 788, 833, 849, 864, 874, 956, 994, 1002], "ζ = 1": [30, 43, 56, 57, 77, 82, 96, 97, 111, 124, 126, 136, 137, 144, 153, 158, 178, 201, 215, 218, 219, 237, 239, 242, 267, 272, 295, 306, 320, 327, 347, 368, 386, 409, 788, 833, 858, 862, 889, 936, 997, 997]}, "(0, ζ, 0)": {"ζ = 0": [0, 0, 0, 51, 73, 78, 86, 101, 109, 112, 124, 135, 148, 150, 158, 172, 177, 188, 207, 213, 214, 228, 234, 235, 275, 277, 300, 308, 334, 338, 338, 367, 388, 388, 830, 833, 843, 867, 894, 912, 994, 1003], "ζ = 1/2*": [33, 38, 62, 75, 84, 93, 98, 105, 108, 115, 129, 133, 148, 151, 154, 168, 171, 194, 196, 205, 227, 231, 233, 243, 274, 286, 292, 306, 325, 333, 336, 367, 387, 396, 814, 838, 850, 863, 897, 927, 994, 999], "ζ = 1": [30, 43, 56, 57, 77, 82, 96, 97, 111, 124, 126, 136, 137, 144, 153, 158, 178, 201, 215, 218, 219, 237, 239, 242, 267, 272, 295, 306, 320, 327, 347, 368, 386, 409, 788, 833, 858, 862, 889, 936, 997, 997]}, "(0, 0, ζ)": {"ζ = 0": [0, 0, 0, 51, 68, 78, 86, 101, 109, 112, 131, 131, 145, 148, 150, 158, 188, 194, 207, 214, 225, 226, 235, 235, 263, 297, 300, 308, 336, 337, 338, 367, 388, 402, 787, 833, 835, 843, 867, 978, 1003, 1008], "ζ = 1/4*": [20, 31, 51, 57, 65, 76, 89, 95, 105, 110, 135, 139, 150, 151, 151, 153, 188, 191, 201, 209, 211, 227, 229, 243, 268, 299, 300, 321, 322, 335, 346, 363, 388, 403, 788, 832, 834, 843, 866, 975, 1004, 1009], "ζ = 1/2": [34, 49, 50, 62, 73, 83, 87, 94, 103, 115, 136, 139, 144, 152, 156, 157, 177, 187, 188, 208, 216, 229, 229, 239, 280, 292, 309, 314, 317, 346, 349, 357, 389, 402, 788, 832, 833, 844, 864, 973, 1006, 1008]}}, "density_of_states": {"bin_width_cm-1": 100, "percent_of_modes": [17, 27, 20, 17, 0, 0, 0, 1, 10, 6, 2]}, "mean_frequency_cm-1": 330, "mean_frequency_by_element_cm-1": {"Dy": 129, "W": 207, "O": 453, "Cl": 165}, "debye_temperature_of_the_mean_frequency_K": 634, "widest_gap_cm-1": 378, "branch_groups": [{"branches": 32, "range_cm-1": [0, 370], "kinetic_energy_percent": {"O": 46, "Cl": 19, "Dy": 19, "W": 16}}, {"branches": 2, "range_cm-1": [384, 409], "kinetic_energy_percent": {"O": 90}}, {"branches": 8, "range_cm-1": [787, 1013], "kinetic_energy_percent": {"O": 92}}], "zero_point_energy_meV_per_atom": 61.4, "vibrational_free_energy_meV_per_atom": {"50 K": 61, "100 K": 58, "200 K": 44, "298 K": 21, "600 K": -85, "1000 K": -282}, "vibrational_entropy_J_per_K_mol_atoms": {"50 K": 2.9, "100 K": 8.5, "200 K": 18.5, "298 K": 25.8, "600 K": 40.8, "1000 K": 52.9}, "isochoric_heat_capacity_J_per_K_mol_atoms": {"50 K": 5.3, "100 K": 11.3, "200 K": 17.0, "298 K": 19.7, "600 K": 23.0, "1000 K": 24.2}, "isochoric_specific_heat_at_298_K_J_per_g_K": 0.309, "mean_on_site_force_constant_N_per_m": {"Dy": 193, "W": 1066, "O": 284, "Cl": 69}, "rms_displacement_along_one_axis_at_298_K_Å": null, "rms_displacement_along_one_axis_at_0_K_Å": null, "rms_displacement_by_axis_at_298_K_Å": null}, "ground_state": {"method": "r²SCAN", "program": "our DFT code", "energy_above_hull_meV_per_atom": 0, "magnetic_order_without_4f_moments": "none"}, "notes_on_the_results": {"notes": ["No mode is imaginary at the wavevectors that were calculated. Between them the interpolation dips to 6i cm⁻¹ in a few modes, which is probably its own error. Calculated directly at q = (1/2, 0, −1/8), where it gave 4i, the lowest mode is 7 cm⁻¹.", "The zone's boundary is listed only where a wave doubles the cell. The softest mode there has 50% of its kinetic energy on W, 32% on Dy and 17% on O, and moves the atoms mostly along b. O moves furthest.", "The displacements are unsettled and may be far off, and the sums at 50 to 200 K are less sure than the rest, since they rest on the longest waves, which the interpolation makes too soft.", "The dispersion's lines are in the reciprocal axes of the conventional cell, and run from Γ up to the wave that doubles the primitive cell. A point with * is interpolated, which is least sure for the lowest branches, and can make a real mode imaginary. At ζ = 0 the longitudinal modes have their shift for that direction. Here the interpolation may well make the lowest modes too soft."]}, "run_times": {"this_property": ["Our DFT code, r²SCAN single point, 28 runs (14 atoms): from 18 s to 36 s (both of those: 4×4×4 k-mesh) on 4 vCPUs (AMD EPYC), summing to 13 min.", "Our DFT code, r²SCAN single point, 94 runs: from 12 s (28 atoms, 32 k-points) to 90 s (112 atoms, 10 k-points) on 16 vCPUs, summing to 39 min.", "Our DFT code, r²SCAN DFPT permittivity and Born charges with their ground state (14 atoms, 48 k-points): 87 s on 16 vCPUs (AMD EPYC).", "phonopy, phonon spectrum and thermal properties from given force constants (14 atoms): 11 s on 4 vCPUs (Intel Xeon).", "phonopy, phonon density of states from given force constants (14 atoms): 5 s on 4 vCPUs (Intel Xeon).", "phonopy, phonon dispersion from given force constants (14 atoms): 2 s on 4 vCPUs (Intel Xeon).", "Together these used 12 vCPU-hours."]}}